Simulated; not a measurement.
{"formula": "K3Y3ZrTe8", "space_group": "R-3m", "property": "orbital make-up of the electronic states", "method": {"name": "r²SCAN+rVV10, with Löwdin's projections of the states", "program": "our DFT code", "known_error": "In our tests on 61 crystals, our DFT code and VASP agreed within 0.05 eV on a centre and 1 point on a share nine times in ten, but another choice of orbitals often changes a share by 10 to 60% of itself, and typically moves a centre by 0.1 eV, or by 0.3 for an early metal's d and 0.7 for a metal's p."}, "notes": ["Our DFT code projects the states on free atoms' orbitals, made orthogonal by Löwdin's method, and our own script averages over energy, so counts and shares are approximate.", "A shell's centre is the mean energy of the middle 80% of its filled states, over all its element's atoms, and its marks are the means around their 10% and 90% points. Its count includes its share of the bonds, so a formally empty shell has one too.", "Energies are from the valence-band top, and states are counted down to −17 eV. A shell may have gaps between its marks, so its centre is a mean and needn't be a level. Weight in a distant band can pull a mark far out, and the centre too.", "The shares of the highest filled and the lowest empty state are means over any states that are degenerate with them. Those within 0.3 eV can differ, since a flatter band nearby can outweigh that state.", "The rest of the states lies in shells that aren't named, such as most elements' outer s, or in no orbital, as between the atoms. Most metals' empty p shells aren't projected on, so their neighbours' counts and shares take in part of that weight.", "The d shell of Y is wide enough to take in part of the neighbours' states, so its weight in the filled states can be too high.", "These states are calculated without spin–orbit coupling, which would split Te 5p.", "The remaining notes are on the crystal's structure and ground state.", "Without spin–orbit coupling, a narrow gap in r²SCAN+rVV10 of a compound of Sb, Te, Hg or Tl can be too wide as well as too narrow.", "With spin–orbit coupling a gap in r²SCAN+rVV10 is usually too narrow, so it needn't be nearer the real one than the gap without."], "values": {"filled_shells": {"K 3p": {"electrons_per_atom": 6.0, "centre_eV": -13.97, "lower_mark_eV": -14.0, "upper_mark_eV": -13.9}, "Y 4d": {"electrons_per_atom": 1.8, "centre_eV": null, "lower_mark_eV": null, "upper_mark_eV": -1.2}, "Zr 4d": {"electrons_per_atom": 2.6, "centre_eV": null, "lower_mark_eV": null, "upper_mark_eV": -1.6}, "Te 5s": {"electrons_per_atom": 1.7, "centre_eV": -10.35, "lower_mark_eV": -10.8, "upper_mark_eV": -9.7}, "Te 5p": {"electrons_per_atom": 4.8, "centre_eV": -1.92, "lower_mark_eV": -3.1, "upper_mark_eV": -0.8}}, "shares_within_0.3_eV_of_the_valence_band_top_percent": {"Te 5p": 93, "Y 4d": 3, "Zr 4d": 1, "the rest": 2}, "shares_within_0.3_eV_of_the_conduction_band_bottom_percent": {"Zr 4d": 61, "Y 4d": 20, "Te 5p": 10, "Te 5s": 1, "the rest": 7}, "shares_of_the_highest_filled_state_percent": {"Te 5p": 99, "the rest": 1}, "shares_of_the_lowest_empty_state_percent": {"Zr 4d": 51, "Y 4d": 32, "Te 5p": 10, "Te 5s": 1, "the rest": 7}}, "structure": {"cell": {"a": 8.724, "c": 24.762}, "sites": [["K", "9d", 0.5, 0, 0.5], ["Y", "9e", 0.5, 0, 0], ["Zr", "3a", 0, 0, 0], ["Te", "6c", 0, 0, 0.2625], ["Te", "18h", 0.1606, 0.8394, 0.0685]], "relaxed_in": "r²SCAN+rVV10", "starting_structure": "a calculated one from the Alexandria database"}, "ground_state": {"method": "r²SCAN+rVV10", "program": "our DFT code", "energy_above_hull_meV_per_atom": 27, "magnetic_order": "none"}, "notes_on_the_results": {"notes": ["Part of Y 4d lies far down, among the s bands, which pull its lower mark down to −8.9 eV, and can pull its centre too, which comes out at −2.61 eV, so neither is given as a value.", "Part of Zr 4d lies far down, among the s bands, which pull its lower mark down to −6.6 eV, and can pull its centre too, which comes out at −2.40 eV, so neither is given as a value.", "The highest energy at which K 3p holds most of the states is −13.91 eV, and the next band begins 2.75 eV above that."]}, "run_times": {"this_property": ["Our DFT code, r²SCAN+rVV10 single point with density of states (15 atoms, 4×4×4 k-mesh, 8×8×8 k-mesh for the density of states): 53 s on 16 vCPUs (Intel Xeon)."]}}